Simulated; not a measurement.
{"property": "XPS core-level shifts at a defect", "host": "germanium", "formula": "Ge", "space_group": "Fd-3m", "defect": "Si on a site of Ge next to an interstitial H", "symbol": "Si_Ge–H_i(-1)", "charge": -1, "series": ["Core-level shifts of Si in germanium", "Core-level shifts of the host's atoms around a guest on a site of Ge next to an interstitial H in germanium"], "method": "Every value is calculated by DFT, and not measured, in the plane-wave PAW program VASP 6.6.1. The cell has 216 sites, on the measured lattice (at 298 K, doi:10.1107/S0021889875010965), with one mean-value k-point, a cutoff of 410 eV, a finer grid for the density than usual and the PAW files Ge_GW, H and Si_GW. The Ge that gets a hole has Ge_d_GW instead, whose d shell is in the valence, both with the hole and without, but not in the relaxation or the table of atoms. The start is the lowest state of this charge in an earlier search of many sites, shapes and spins, in r²SCAN and HSE06. Its relaxation is in the meta-GGA r²SCAN, as a closed shell. That state's bonds, charges and core levels are used to choose at most three atoms, within 5.5 Å of the defect. On that structure, r²SCAN, the screened hybrid HSE06 and the GGA PBEsol give each one's binding energy as the difference of two total energies (ΔSCF), without and with a whole core hole. Its electron leaves the cell, the valence electrons relax, and the atoms and the other core electrons are held. The hole has no spin, and there is no spin–orbit coupling. Such an energy holds a constant of the PAW file, so only its shift is given, from a reference in the same supercell. Our own code aligns each cell with the perfect one by its far atoms' core levels, and takes out the potential of a charged defect's images, as Kumagai and Oba's point charges (Phys. Rev. B 89, 195205) in the crystal's calculated static permittivity. Bader charges are from critic2, with the smooth valence density summed in the whole density's basins, so they can differ from all-electron ones. The warm-ups start from neutral atoms' density, which in a charged cell draws a harmless warning from VASP's mixer (BRMIX).", "definitions": "A positive shift is to a higher binding energy. It's that between two peaks of one sample, with one Fermi level, in the limit of few defects. A defect that moves the Fermi level also moves all the peaks together, which isn't counted. A charged defect's own potential is counted, with no screening by free carriers or by a nearby defect of the other sign. The initial-state part is from the Kohn–Sham core level in the ground state, and the screening part is the rest, which is negative where the electrons screen the hole better than at the reference. The final state is the one that an SCF with a closed shell reached, and there are no satellites, widths or intensities. Few atoms lie beside a dilute defect, so a shift doesn't show that its peak could be seen. A small v is a vacancy.", "lab_check": "This method missed its lab check, whose mark was a mean miss of 25%. On 36 shifts of a host's atom with one or two known bonds changed, r²SCAN's mean miss was 0.63 eV, or 56% of the measured shifts' mean size (59% in HSE06 and 52% in PBEsol). Of the 34 that were measured at 0.3 eV or more, it gave 33 the right sign and 1 almost no shift, but it gave the smaller shift of Si–H in silicon the wrong sign. All are lines of O, C, Si, Ge or As, so no metal's line was checked, and none was measured at a lone defect in a bulk crystal. They are of the same bond at a surface, at an interface or in a film, where its strain, screening and charge differ. Our shift was too large in 13 of the 14 where our defect was charged (mostly O–H), and too small in 15 of the 22 where it was neutral. On 6 shifts between two forms of a guest, mostly in heavily doped or implanted samples, r²SCAN's mean miss was 2.55 eV (89%), with every sign right. Most of that miss is from two shifts in SiO₂ between forms of opposite charge, which it made about 2.5 times too large.", "known_error": "In our tests in r²SCAN, a cell about twice as large moved 35 shifts at 16 charged defects by a mean 0.02 eV (1.5% of their mean size) and at most 0.08, and 12 shifts at 6 neutral ones by a mean 0.04 eV (6%) and at most 0.15, at a deep defect in silicon. A cutoff of 600 eV with harder PAW files for the light elements moved 20 shifts by a mean 0.01 eV (0.7%). Like atoms' core levels in the perfect cells differ by up to 0.04 eV, and mostly by under 0.01, so a shift of under 0.1 eV means little. Searching 61 defects again, with three times the random moves, found a lower state at 7 of their 183 stable charges (4%).", "notes": ["H has no core level.", "With one k-point, atoms that should be alike beside a deep defect in silicon can differ in their places and shifts, and the most shifted of them is the one given. This host's narrow gap probably gives it the same error.", "In our tests on a few gas molecules, the frozen core of this PAW file for Si made Si 2p shifts about 10% larger than all-electron ΔSCF's in PySCF with bonds to F or Cl, and about 20% with bonds to O."], "lines": [{"line": "Si 2p", "atom": "Si2", "which": "the defect's own Si", "neighbours_in_r²SCAN": "1 H at 1.57 Å and 4 Ge at 2.39 to 2.66 Å", "Bader_charge_in_r²SCAN_e": 0.92, "against": "the line of Si_Ge(0) in the same crystal", "shift_eV": {"r²SCAN": -0.45, "HSE06": -0.44, "PBEsol": -0.43}, "agreement_between_methods": "The three methods agree on the sign. They span 0.02 eV, or 5% of their mean size.", "parts_in_r²SCAN_eV": {"initial_state": -0.54, "screening": 0.09}, "alignment_and_images_included_in_r²SCAN_eV": -0.14, "reference_sites_in_r²SCAN": [{"neighbours": "4 Ge at 2.41 Å", "Bader_charge_e": 0.35}]}, {"line": "Ge 2p", "atom": "Ge4", "which": "the Ge whose bonds the defect changes most, or one of several such, which is on or near a site of its own, 2.4 Å from the nearest part of the defect", "neighbours_in_r²SCAN": "1 Si at 2.39 Å and 3 Ge at 2.44 to 2.45 Å", "Bader_charge_in_r²SCAN_e": -0.11, "against": "the line of Ge in the perfect crystal", "shift_eV": {"r²SCAN": -0.39, "HSE06": -0.4, "PBEsol": -0.35}, "agreement_between_methods": "The three methods agree on the sign. They span 0.05 eV, or 13% of their mean size.", "parts_in_r²SCAN_eV": {"initial_state": -0.37, "screening": -0.02}, "alignment_and_images_included_in_r²SCAN_eV": -0.14, "reference_sites_in_r²SCAN": [{"neighbours": "4 Ge at 2.45 Å", "Bader_charge_e": 0.0}]}], "structure_in_r²SCAN": {"shape": "One H lies between the sites, with 1 Si at 1.57 Å and 9 Ge at 2.61 to 3.03 Å. One Si lies 0.52 Å from a 4-fold site of Ge, with 1 H at 1.57 Å and 4 Ge at 2.39 to 2.66 Å. Those two atoms are 1.57 Å apart.", "largest_force_eV_per_Å": 0.02, "triplet_above_the_closed_shell_at_this_structure_and_k_point_eV": 0.72, "references": {"Si_Ge(0)": "One Si lies on a 4-fold site of Ge, with 4 Ge at 2.41 Å."}, "primitive_cell_Å": ["0.0000 2.8289 -2.8289", "-2.8285 -2.8288 0.0000", "0.0000 2.8289 2.8289"], "supercell_matrix": [[3, 6, 3], [3, 0, 3], [3, 0, -3]], "nearest_image_Å": 17}, "run_times": ["r²SCAN relaxation in VASP, with core levels and a triplet's single point, 2 runs (216 to 217 atoms): 640 to 1,669 s each on 16 vCPUs (AMD EPYC).", "r²SCAN relaxation of the perfect cell in VASP, with core levels (216 atoms): 403 s on 16 vCPUs (AMD EPYC).", "r²SCAN single point in VASP, and its Bader charges in critic2, 3 runs (216 to 217 atoms): 897 to 1,163 s each on 16 vCPUs (AMD EPYC).", "r²SCAN single points without a core hole and with each, in VASP, from a semilocal warm-up, 4 runs (216 to 217 atoms): 951 to 1,302 s each on 16 vCPUs (AMD EPYC, Intel Xeon).", "HSE06 single point without a core hole, in VASP, from a semilocal warm-up, 5 runs (216 to 217 atoms): 1,335 to 3,258 s each on 16 vCPUs (AMD EPYC, Intel Xeon).", "HSE06 single point with a core hole, in VASP, from a semilocal warm-up, 4 runs (216 to 217 atoms): 1,423 to 2,756 s each on 16 vCPUs (AMD EPYC).", "PBEsol single points without a core hole and with each, in VASP, from a semilocal warm-up, 4 runs (216 to 217 atoms): 281 to 415 s each on 16 vCPUs (AMD EPYC).", "PBEsol single point without a core hole, in VASP, from a semilocal warm-up (216 atoms): 180 s on 16 vCPUs (AMD EPYC)."]}